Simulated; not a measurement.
{"stack_from_the_bottom_up": "TiN(001) | Al(111)", "subject": "The electrical resistance and the adhesion of a clean, sharp join of two conductors, as at the floor of a via in a chip's wiring.", "series": ["Sharp joins of Al and TiN (what changes is their faces or their orientation, and with those the strains of the match)", "Sharp joins with TiN(001) (what changes is the other conductor, and with it the match of the lattices)", "Sharp joins with Al(111) (what changes is the other conductor, and with it the match of the lattices)"], "method": {"structure": "Plane-wave PAW r²SCAN in our DFT code, at 0 K, with a smooth cutoff centred on 510 eV and no spin–orbit coupling. The slab has 158 atoms and 86 Å², with vacuum beyond it and a dipole correction. Its crystals share one plane lattice, at which each bulk was relaxed along the normal. Each lead's outer planes keep that bulk's spacing, and the upper ones move as one block. The rest was relaxed with 10 k-points in the plane and 0.2 eV of Gaussian smearing, without spin.", "search": "The learned potentials PET-MAD-XS and PET-MAD proposed forms, in 540 relaxations and short anneals. Those varied each crystal's translation and twin, and the number of each lead's atoms at its face (by whole formula units), which come from or go to its bulk. 2 of 2 independent searches ended within 0.01 J/m² of PET-MAD's lowest. r²SCAN relaxed 8 forms, and the lowest that kept both leads' crystals whole is given. The faces, their terminations and orientation, and the repeat were chosen, and not searched. The interfaces were kept sharp, so mixing and reaction weren't tried.", "resistance": "Landauer transmission at zero bias between two semi-infinite perfect crystals, from plane-wave PAW DFT in our DFT code, in r²SCAN, PBEsol and LAK (the meta-GGA of Lebeda, Aschebrock and Kümmel), all on one structure. The junction's potential comes from a slab of 318 atoms, with about 15 Å or more of each crystal, k-points that span 38 Å or more, a Gaussian smearing of 0.1 eV and no search for lower electronic states. Each crystal's potential comes from a bulk run of its own. The plane waves fade out smoothly around 510 eV in r²SCAN, 480 eV in PBEsol and 570 eV in LAK. The conductance per area, G, is averaged over the electrons' energies at 300 K, with the atoms at rest, and is summed over 440 inequivalent k-points in r²SCAN, which the program refined. With G₁ and G₂ the perfect crystals' ballistic conductances, the specific resistance is 1/G − (1/G₁ + 1/G₂)/2, a formula that takes the arriving electrons' directions to be randomised. 1 fΩ m² is 10⁻¹⁵ Ω m².", "adhesion": "The work of adhesion parts two materials. A bare lead is left with a perfect, pure face, for which any atoms come from or go to its bulk. Each half keeps the stack's plane lattice, and was shaken and relaxed by r²SCAN, with no search for reconstructions. The energies are single points with 20 k-points and 0.15 eV of smearing, extrapolated to none, each with a search for lower electronic states, which tries other magnetic orders in r²SCAN only. PBEsol and RPBE use r²SCAN's structures, scaled evenly to their own mean volume of the two leads."}, "checks_and_errors": {"resistance": "This method missed its lab check. On sharp joins of 27 pairs of elemental metals, the main method differed from the resistances measured in cold, mostly sputtered multilayers by a factor of 1.8 on average, with 16 too high, and several off by over threefold. A magnet counted by a quarter of the sum of its two spins' resistances. Without the 4 pairs that mix most in those samples the mean factor was 1.6. Where two pairs' measurements differ by over 75%, it ordered them rightly 83% of the time. Through a layer of h-BN it was many orders of magnitude under the one measurement, whose transferred sheet may not have been in clean contact. We found no usable measurement for a conducting liner, a residue or a compound's join. As a second code, SIESTA with TBtrans repeated 88 of our smaller junctions in PBEsol, on the same structures and by the same formula. Of those, 53 had a liner or residue, and 81 were drawn at random. It gave no result on 2 more. It hadn't finished 2 more. Our DFT code's whole resistance differed from SIESTA's by a median 1.9%, and by at most 17%.", "adhesion": "Works of adhesion missed our lab check, on 12 similar pairs, nearly all with Cu. Clean cells at 0 K differed from the measurements, most of which were made hot, by 99% of their size on average (10 too high).", "our_tests_of_these_stacks": "In 12 stacks, longer leads with refined k-points moved the resistance by under 4%, but by 9% through graphene. In eight, denser k-points moved the work by under 1%. Relaxing 4 Å more of each lead moved the work by up to 3%, and the resistance by up to 4% in six joins and by 5, 9 and 21% through three crystalline films. In 12 joins drawn at random, a search of twice the effort from another seed found a form over 0.01 J/m² lower once, by 0.02 J/m². Another orientation can change both values far more. ", "limits": "A real join is often rough, mixed or contaminated. A small repeat has no widely spaced misfit dislocations, and fixes the crystals' orientation and strain."}, "layers_in_r²SCAN": {"lower TiN": {"crystal": "rock salt", "surface_cells": 10, "principal_strains_in_the_plane_percent": [-1.0, -2.8], "strain_along_the_normal_percent": 0.8}, "upper Al": {"crystal": "fcc", "surface_cells": 12, "principal_strains_in_the_plane_percent": [3.0, 1.0], "strain_along_the_normal_percent": -1.5, "least_angle_between_its_closest_rows_of_metal_atoms_and_those_of_the_crystal_below_deg": 0}, "atoms_added_to_the_lower_and_the_upper_lead's_perfect_face": [0, -2]}, "resistance": {"by_method": {"r²SCAN": {"specific_resistance_fOhm_m2": 1.08, "conductance_per_fOhm_m2": 0.5268, "perfect_crystal's_ballistic_conductance_per_fOhm_m2": {"lower TiN": 1.13, "upper Al": 1.34}, "percent_of_channels_reflected": {"lower TiN": 53.3, "upper Al": 60.7}, "percent_that_must_reflect_for_want_of_a_channel_at_the_same_wavevector_of_this_cell": {"lower TiN": 2.0, "upper Al": 17.0}, "program's_estimate_of_the_k_sum's_error_in_the_conductance_percent": 0.8}, "PBEsol": {"specific_resistance_fOhm_m2": 1.06, "conductance_per_fOhm_m2": 0.5377, "perfect_crystal's_ballistic_conductance_per_fOhm_m2": {"lower TiN": 1.12, "upper Al": 1.41}, "percent_of_channels_reflected": {"lower TiN": 51.9, "upper Al": 61.9}, "percent_that_must_reflect_for_want_of_a_channel_at_the_same_wavevector_of_this_cell": {"lower TiN": 1.0, "upper Al": 22.0}, "program's_estimate_of_the_k_sum's_error_in_the_conductance_percent": 0.8}, "LAK": {"specific_resistance_fOhm_m2": 1.08, "conductance_per_fOhm_m2": 0.5267, "perfect_crystal's_ballistic_conductance_per_fOhm_m2": {"lower TiN": 1.14, "upper Al": 1.32}, "percent_of_channels_reflected": {"lower TiN": 53.6, "upper Al": 60.1}, "percent_that_must_reflect_for_want_of_a_channel_at_the_same_wavevector_of_this_cell": {"lower TiN": 2.0, "upper Al": 16.0}, "program's_estimate_of_the_k_sum's_error_in_the_conductance_percent": 0.8}}, "range_across_methods_as_percent_of_their_mean": 2.2, "what_it_adds_to_a_via_of_10_by_10_nm_in_r²SCAN_ohm": 10.8, "specific_resistance_if_the_join_scattered_every_electron_at_random_from_r²SCAN's_leads_fOhm_m2": 0.816}, "adhesion": {"lower TiN | upper Al": {"work_of_adhesion_J_m2": {"r²SCAN": 0.96, "PBEsol": 1.21, "RPBE": 0.59}, "work_functions_of_the_parted_faces_in_r²SCAN_eV": {"lower half": 2.73, "upper half": 4.16}}}, "other_low_forms": [{"r²SCAN_energy_over_the_given_form_J_m2": 0.005, "r²SCAN_specific_resistance_fOhm_m2": 1.08}], "with_copper_for_comparison": {"TiN(001) | Cu(111)": {"specific_resistance_fOhm_m2": {"r²SCAN": 1.51, "PBEsol": 1.48, "LAK": 1.51}, "work_of_adhesion_J_m2": {"r²SCAN": 1.32, "PBEsol": 1.43, "RPBE": 0.7}}, "Cu(111) | Al(111)": {"specific_resistance_fOhm_m2": {"r²SCAN": 0.381, "PBEsol": 0.328, "LAK": 0.408}, "work_of_adhesion_J_m2": {"r²SCAN": 2.55, "PBEsol": 2.68, "RPBE": 1.96}}}, "bonds_and_charges_in_r²SCAN": {"lower TiN | upper Al": {"spacing_of_the_two_first_layers_A": 2.06, "their_ranges_of_heights_A": [0.09, 0.12], "pairs_of_the_two_materials": {"N-Al": {"shortest_A": 1.99, "within_2.3_A": {"per_nm2": 11.6, "mean_A": 2.04}}, "Ti-Al": {"shortest_A": 2.89, "within_3.19_A": {"per_nm2": 46.4, "mean_A": 2.94}}}, "atoms_at_the_interface": {"lower TiN": {"N": {"atoms": 10, "mean_bader_charge_e": -2.09}, "Ti": {"atoms": 10, "mean_bader_charge_e": 1.68}}, "upper Al": {"Al": {"atoms": 10, "mean_bader_charge_e": 0.38}}}}, "the leads' deeper relaxed planes": {"lower TiN": {"N": {"atoms": 20, "mean_bader_charge_e": -1.82}, "Ti": {"atoms": 20, "mean_bader_charge_e": 1.82}}, "upper Al": {"Al": {"atoms": 24, "mean_bader_charge_e": 0.02}}}, "net_bader_charge_e_per_nm2": {"lower TiN": -4.9, "upper Al": 4.9}}, "structure": {"about": "The relaxed slab. Its first 40 atoms and its next 24 are perfect crystal, which the lower and the upper lead continue.", "cell_A": [[5.8172, 0.0, 0.0], [0.0, 14.8202, 0.0], [0.0, 0.0, 34.0]], "atoms_A": [["N", 1.454, 10.374, 8.634], ["N", 1.454, 13.338, 8.634], ["N", 1.454, 1.482, 8.634], ["N", 1.454, 4.446, 8.634], ["N", 1.454, 7.41, 8.634], ["N", 4.363, 10.374, 8.634], ["N", 4.363, 13.338, 8.634], ["N", 4.363, 1.482, 8.634], ["N", 4.363, 4.446, 8.634], ["N", 4.363, 7.41, 8.634], ["Ti", 0.0, 8.892, 8.634], ["Ti", 0.0, 11.856, 8.634], ["Ti", 0.0, 0.0, 8.634], ["Ti", 0.0, 2.964, 8.634], ["Ti", 0.0, 5.928, 8.634], ["Ti", 2.909, 8.892, 8.634], ["Ti", 2.909, 11.856, 8.634], ["Ti", 2.909, 0.0, 8.634], ["Ti", 2.909, 2.964, 8.634], ["Ti", 2.909, 5.928, 8.634], ["N", 0.0, 8.892, 6.5], ["N", 0.0, 11.856, 6.5], ["N", 0.0, 0.0, 6.5], ["N", 0.0, 2.964, 6.5], ["N", 0.0, 5.928, 6.5], ["N", 2.909, 8.892, 6.5], ["N", 2.909, 11.856, 6.5], ["N", 2.909, 0.0, 6.5], ["N", 2.909, 2.964, 6.5], ["N", 2.909, 5.928, 6.5], ["Ti", 4.363, 7.41, 6.5], ["Ti", 4.363, 10.374, 6.5], ["Ti", 4.363, 13.338, 6.5], ["Ti", 4.363, 1.482, 6.5], ["Ti", 4.363, 4.446, 6.5], ["Ti", 1.454, 7.41, 6.5], ["Ti", 1.454, 10.374, 6.5], ["Ti", 1.454, 13.338, 6.5], ["Ti", 1.454, 1.482, 6.5], ["Ti", 1.454, 4.446, 6.5], ["Al", 2.907, 11.237, 24.036], ["Al", -0.002, 11.237, 24.036], ["Al", 1.453, 8.767, 24.036], ["Al", 4.361, 8.767, 24.036], ["Al", -0.002, 6.297, 24.036], ["Al", 2.907, 6.297, 24.036], ["Al", 4.361, 3.827, 24.036], ["Al", 1.453, 3.827, 24.036], ["Al", 2.907, 1.357, 24.036], ["Al", -0.002, 1.357, 24.036], ["Al", 1.453, 13.707, 24.036], ["Al", 4.361, 13.707, 24.036], ["Al", 1.453, 10.42, 26.308], ["Al", 4.361, 10.42, 26.308], ["Al", -0.002, 7.95, 26.308], ["Al", 2.907, 7.95, 26.308], ["Al", 4.361, 5.48, 26.308], ["Al", 1.453, 5.48, 26.308], ["Al", 2.907, 3.01, 26.308], ["Al", -0.002, 3.01, 26.308], ["Al", 1.453, 0.54, 26.308], ["Al", 4.361, 0.54, 26.308], ["Al", -0.002, 12.89, 26.308], ["Al", 2.907, 12.89, 26.308], ["N", 0.0, -0.007, 15.073], ["N", 0.0, 2.963, 15.011], ["N", 0.0, 5.934, 15.072], ["N", 0.0, 8.887, 15.03], ["N", 0.0, 11.862, 15.038], ["N", 2.909, -0.007, 15.073], ["N", 2.909, 2.963, 15.011], ["N", 2.909, 5.934, 15.072], ["N", 2.908, 8.887, 15.03], ["N", 2.909, 11.862, 15.038], ["Ti", 4.363, 13.335, 14.981], ["Ti", 4.363, 1.472, 15.001], ["Ti", 4.363, 4.456, 15.0], ["Ti", 4.363, 7.411, 14.987], ["Ti", 4.363, 10.374, 15.011], ["Ti", 1.454, 13.335, 14.981], ["Ti", 1.454, 1.472, 15.001], ["Ti", 1.454, 4.456, 15.0], ["Ti", 1.454, 7.411, 14.987], ["Ti", 1.454, 10.374, 15.011], ["N", 4.363, 13.338, 12.897], ["N", 4.363, 1.481, 12.905], ["N", 4.363, 4.446, 12.904], ["N", 4.363, 7.41, 12.899], ["N", 4.363, 10.374, 12.905], ["N", 1.454, 13.338, 12.897], ["N", 1.454, 1.481, 12.905], ["N", 1.455, 4.446, 12.904], ["N", 1.454, 7.41, 12.899], ["N", 1.454, 10.374, 12.905], ["Ti", 2.908, 11.853, 12.923], ["Ti", 2.909, -0.003, 12.93], ["Ti", 2.909, 2.963, 12.926], ["Ti", 2.909, 5.931, 12.929], ["Ti", 2.909, 8.894, 12.922], ["Ti", 0.0, 11.853, 12.923], ["Ti", 0.0, -0.003, 12.93], ["Ti", 0.0, 2.963, 12.926], ["Ti", 0.0, 5.931, 12.929], ["Ti", 0.0, 8.894, 12.922], ["N", 2.909, 11.855, 10.771], ["N", 2.909, 0.001, 10.774], ["N", 2.909, 2.964, 10.772], ["N", 2.909, 5.927, 10.774], ["N", 2.909, 8.892, 10.771], ["N", 0.0, 11.855, 10.771], ["N", 0.0, 0.001, 10.774], ["N", 0.0, 2.964, 10.772], ["N", 0.0, 5.927, 10.774], ["N", 0.0, 8.892, 10.771], ["Ti", 1.454, 10.374, 10.764], ["Ti", 1.454, 13.338, 10.773], ["Ti", 1.454, 1.481, 10.766], ["Ti", 1.454, 4.446, 10.767], ["Ti", 1.454, 7.409, 10.77], ["Ti", 4.363, 10.374, 10.764], ["Ti", 4.363, 13.338, 10.773], ["Ti", 4.363, 1.481, 10.766], ["Ti", 4.363, 4.446, 10.767], ["Ti", 4.363, 7.409, 10.77], ["Al", 2.909, 11.809, 17.072], ["Al", 0.001, 11.809, 17.072], ["Al", 0.001, 8.936, 17.062], ["Al", 2.909, 8.936, 17.062], ["Al", 2.91, 5.999, 17.129], ["Al", 0.001, 5.999, 17.129], ["Al", 0.0, 2.968, 17.006], ["Al", 2.909, 2.968, 17.006], ["Al", 0.001, 14.743, 17.127], ["Al", 2.91, 14.743, 17.127], ["Al", 0.002, 12.911, 19.516], ["Al", 2.91, 12.911, 19.516], ["Al", 4.367, 10.383, 19.268], ["Al", 1.459, 10.384, 19.269], ["Al", 2.911, 7.87, 19.516], ["Al", 0.002, 7.87, 19.516], ["Al", 1.456, 5.414, 19.481], ["Al", 4.365, 5.414, 19.481], ["Al", 0.002, 2.985, 19.624], ["Al", 2.911, 2.985, 19.624], ["Al", 4.366, 0.532, 19.47], ["Al", 1.457, 0.532, 19.47], ["Al", 4.363, 12.009, 21.745], ["Al", 1.454, 12.009, 21.745], ["Al", 2.906, 9.593, 21.703], ["Al", -0.002, 9.594, 21.703], ["Al", 1.454, 7.102, 21.786], ["Al", 4.363, 7.102, 21.786], ["Al", -0.001, 4.664, 21.802], ["Al", 2.908, 4.664, 21.802], ["Al", 4.363, 2.151, 21.821], ["Al", 1.455, 2.151, 21.821], ["Al", 2.907, 14.521, 21.779], ["Al", -0.001, 14.521, 21.779]]}, "run_times": ["r²SCAN relaxation of a bulk crystal, in our DFT code, 2 runs (1 to 2 atoms): 4 to 6 s each on 8 vCPUs (AMD EPYC).", "r²SCAN relaxation of the bulk crystals on their common plane lattice, in our DFT code (2 atoms): 43 s on 16 vCPUs (AMD EPYC).", "search for the stack's forms with the learned potentials PET-MAD-XS and PET-MAD, 2 runs (158 atoms): 1,244 to 1,512 s each on 16 vCPUs (AMD EPYC).", "r²SCAN relaxation of the stack, in our DFT code, 8 runs (156 to 160 atoms): 15 to 38 s each on one H100.", "r²SCAN single point of a strained bulk crystal, in our DFT code, 2 runs (1 to 2 atoms): 41 to 47 s each on 16 vCPUs (Intel Xeon).", "r²SCAN single point, in our DFT code, 2 runs (158 atoms): 60 s each on one H100.", "r²SCAN relaxation of one of the parted halves, in our DFT code, 2 runs (60 to 100 atoms): 68 to 190 s each on 16 vCPUs (Intel Xeon 6975P-C, Intel Xeon Platinum 8488C).", "r²SCAN single point, in our DFT code, 2 runs (60 to 100 atoms): 108 to 1,498 s each on 16 vCPUs (AMD EPYC, Intel Xeon 6975P-C).", "PBEsol relaxation of a bulk crystal, in our DFT code (2 atoms): 9 s on 16 vCPUs (AMD EPYC).", "PBEsol relaxation of a bulk crystal, in our DFT code (1 atoms): 5 s on 8 vCPUs (AMD EPYC).", "PBEsol single point, in our DFT code, 2 runs (60 to 100 atoms): 217 to 1,383 s each on 16 vCPUs (Intel Xeon Platinum 8259CL, Intel Xeon Platinum 8488C).", "RPBE relaxation of a bulk crystal, in our DFT code (2 atoms): 12 s on 16 vCPUs (AMD EPYC).", "RPBE relaxation of a bulk crystal, in our DFT code (1 atoms): 5 s on 8 vCPUs (AMD EPYC).", "RPBE single point, in our DFT code, 2 runs (60 to 100 atoms): 151 to 701 s each on 16 vCPUs (Intel Xeon 6975P-C).", "PBEsol single point, in our DFT code (158 atoms): 29 s on one H100.", "RPBE single point, in our DFT code (158 atoms): 38 s on one H100.", "PBEsol single point of a strained bulk crystal, in our DFT code (1 atoms): 20 s on 16 vCPUs (Intel Xeon).", "RPBE single point of a strained bulk crystal, in our DFT code (1 atoms): 17 s on 16 vCPUs (Intel Xeon 6975P-C).", "r²SCAN transmission in our DFT code, 4 runs (318 atoms): 125 to 439 s each on one H100.", "PBEsol transmission in our DFT code, 2 runs (318 atoms): 114 to 387 s each on one H100.", "LAK transmission in our DFT code, 2 runs (318 atoms): 180 to 460 s each on one H100."]}